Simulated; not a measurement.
{"formula": "Ba2InGa3Al4", "space_group": "P-4m2", "property": "plasma frequency and Fermi velocity", "method": {"name": "r²SCAN", "program": "The DFT code and BoltzTraP2 26.3.1", "known_error": "In our tests on 28 metals, its plasma frequencies missed the measured ones by 13% in the median and were mostly too high, most of all in the magnets Fe and FeSn, at 1.7 and 2.6 times the measured."}, "notes": ["The sums over the Fermi surface are at 300 K, without spin–orbit coupling. The plasma frequency is Drude's, unscreened. All electrons are taken to have one mean free path λ, which isn't calculated. Correlations that make electrons heavier are left out."], "caution": "Some of these results are doubtful; see the notes after them.", "structure": {"cell": {"a": 4.612, "c": 11.104}, "sites": [["Ba", "2g", 0, 0.5, 0.2544], ["In", "1a", 0, 0, 0], ["Ga", "1b", 0.5, 0.5, 0], ["Ga", "2g", 0, 0.5, 0.6272], ["Al", "1c", 0.5, 0.5, 0.5], ["Al", "1d", 0, 0, 0.5], ["Al", "2g", 0, 0.5, 0.8635]], "relaxed_in": "r²SCAN", "starting_structure": "a calculated one from the Alexandria database"}, "values": {"plasma_frequency_eV": 3.51, "rms_fermi_velocity_1e5_m_per_s": 7.39, "resistivity_times_mean_free_path_1e-16_ohm_m2": 31.9, "lowest_plasma_frequency_eV": 1.64, "highest_plasma_frequency_eV": 4.14, "resistivity_times_mean_free_path_along_best_axis_1e-16_ohm_m2": 23.3, "resistivity_times_mean_free_path_along_worst_axis_1e-16_ohm_m2": 118}, "ground_state": {"method": "r²SCAN", "program": "dft", "energy_above_hull_meV_per_atom": 25, "magnetic_order": "none"}, "notes_on_the_results": {"notes": ["The plasma frequency is 4.14 eV in the ab plane and 1.64 along c, with a root mean square of 3.51. On their own k-mesh, these sums have 0.20 states per eV and atom at the Fermi level.", "The resistivity times λ is 23.3 × 10⁻¹⁶ Ω m² in the ab plane and 118 along c, with a harmonic mean of 31.9.", "A check of the slopes at some points suggests that the interpolation makes the plasma frequency about 5% too low."]}, "run_times": {"this_property": ["r²SCAN single point with band energies (10 atoms, 196 k-points, bands at 40 k-points): 21 s on 4 vCPUs (AMD EPYC).", "r²SCAN single point with band energies, 16 runs (10 atoms, 196 k-points): from 11 s (bands at 93 k-points) to 72 s (bands at 2,523 k-points) on 16 vCPUs (AMD EPYC), summing to 9.7 min.", "BoltzTraP2, band interpolation and Boltzmann transport, 5 runs (10 atoms, 5 bands): from 5 s (40 irreducible k-points) to 21 s (1,440 irreducible k-points) on 4 vCPUs (AMD EPYC), summing to 45 s.", "BoltzTraP2, band interpolation and Boltzmann transport, 2 runs (10 atoms, 5 bands): 61 s (3,759 irreducible k-points) and 9.7 min (10,092 irreducible k-points) on 32 vCPUs.", "Together these used 8.4 vCPU-hours."]}}